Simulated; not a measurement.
{"formula": "W4SiB", "space_group": "P4/mcc", "property": "electric field gradients and quadrupole couplings", "method": {"name": "r²SCAN", "program": "dft", "known_error": "In our tests on 74 crystals, 83 quadrupole couplings of various elements lay typically 10% from the measured ones, and within 25% four times in five, though small ones can be far off."}, "notes": ["The gradients are for atoms at rest. Vzz is the tensor's principal value of largest size. A coupling is the size of eQVzz/h, for the isotope's tabulated quadrupole moment Q (Stone, IAEA, INDC(NDS)-0833, 2021).", "Spin–orbit coupling is left out, which can move the gradients at and beside W. In our tests it moved some heavy elements' by next to nothing, and Bi's in Bi₂Se₃ by over half.", "We haven't compared a gradient at W with measurement, so the known error doesn't cover it."], "caution": "Some of these results are doubtful; see the notes after them.", "values": {"sites": {"W": {"Vzz_1e21_V_per_m2": 13.8, "asymmetry": 0.84}, "Si": {"Vzz_1e21_V_per_m2": 3.15, "asymmetry": 0.0}, "B": {"Vzz_1e21_V_per_m2": 1.08, "asymmetry": 0.0, "Vzz_axis": "along c (towards a neighbouring B)", "isotope": "11B", "quadrupole_coupling_size_MHz": 1.06, "highest_NQR_line_MHz": 0.528}}}, "structure": {"cell": {"a": 5.75, "c": 4.835}, "sites": [["W", "8m", 0.1782, 0.3464, 0], ["Si", "2a", 0, 0, 0.25], ["B", "2c", 0.5, 0.5, 0.25]], "relaxed_in": "r²SCAN", "starting_structure": "a calculated one from the Alexandria database"}, "ground_state": {"method": "r²SCAN", "program": "dft", "energy_above_hull_meV_per_atom": 40, "magnetic_order": "none"}, "notes_on_the_results": {"notes": ["By Löwdin's projections, B's p orbital along the axis of Vzz holds 0.76 electrons, and the two across it 0.98 each on average. These counts move charge from anions to cations, so they compare only between sites with like neighbours, and to about 0.03 electron. In our tests such counts followed large changes of a gradient, but not always those of about 10%.", "At W and Si, a coarser mesh of k-points may change the gradient by up to a quarter, or by 0.04 × 10²¹ V/m² where it is small.", "Where the asymmetry is near 1, Vzz's sign and axis say little."]}, "run_times": {"this_property": ["r²SCAN single point with electric field gradients (12 atoms, 1,152 k-points): 7 s on 16 vCPUs (AMD EPYC).", "r²SCAN single point with electric field gradients (12 atoms, 504 k-points): 13 s on 4 vCPUs (AMD EPYC).", "r²SCAN single point (12 atoms, 504 k-points): 18 s on 4 vCPUs (AMD EPYC).", "Together these used 3.9 vCPU-minutes."]}}